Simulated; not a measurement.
{"formula": "MgMn3C", "space_group": "P4mm", "property": "altermagnetism and spin splitting", "method": {"name": "r²SCAN", "program": "dft", "known_error": "Its classing of a given order agreed with a second analysis for all 137 antiferromagnets in our tests, so it is as sure as the calculated order and structure."}, "notes": ["The remaining notes are on the crystal's structure and ground state.", "r²SCAN can give a metal moments that are too large, or that the real one lacks, and can choose the wrong order.", "r²SCAN's large moments on Mn made several metals' volumes over 5% too large in our tests."], "caution": "The crystal's structure or ground state is in some doubt; see the notes after the results.", "structure": {"cell": {"a": 4.124, "c": 3.937}, "sites": [["Mg", "1a", 0, 0, 0], ["Mn", "1b", 0.5, 0.5, 0.0162], ["Mn", "2c", 0.5, 0, 0.5068], ["C", "1b", 0.5, 0.5, 0.5224]], "relaxed_in": "r²SCAN", "starting_structure": "a calculated one from the Alexandria database"}, "values": {"is_altermagnet": false, "largest_spin_moment_within_a_sphere_μB": 3.26}, "ground_state": {"method": "r²SCAN", "program": "dft", "energy_above_hull_meV_per_atom": 6, "magnetic_order": "antiferromagnetic"}, "notes_on_the_results": {"notes": ["In the calculated order, spins are opposed in all of the Mn1–Mn2 pairs at 2.83 Å and in none at 2.88 Å. An element's sites are numbered as they come in the structure. The real crystal's pattern can be another.", "It isn't an altermagnet, since a translation takes one spin's atoms to the other's, which makes the two spins' bands the same at every k-point. None of the orders that were searched is one.", "The remaining notes are on the crystal's structure and ground state.", "The crystal's relaxation began in space group Pm-3m with 5 atoms in the primitive cell, and didn't keep that symmetry.", "Against the structure on which the magnetic orders were first compared, the lowest one's relaxation strains the crystal by up to 3.0% and shifts atoms by up to 0.05 Å."]}}